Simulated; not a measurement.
{"formula": "Ca4MnO5", "space_group": "I4/m", "property": "lattice thermal conductivity", "of": {"temperature_K": 600}, "method": {"name": "the phonons' Boltzmann equation with three-phonon, four-phonon and isotope scattering but none by spins, and wave-like tunnelling between branches, on forces from r²SCAN+U", "program": "The DFT code, phono3py 4.13 and FourPhonon 1.3, with our own scripts for the force constants", "known_error": "In our tests near 300 K, some in PBEsol, crystals that were too anharmonic for this method or had imaginary modes came out at 0.3 to 4 times the measured value."}, "notes": ["The crystal is taken as perfectly ordered, and any mixing of its elements on one kind of site, as in a solid solution, would usually lower the conductivity, and greatly if their masses differ widely.", "An element's sites are numbered in the order in which the structure lists them.", "Wavevectors q are in the reciprocal axes of the conventional cell. After ≡ comes the shortest equivalent one.", "The remaining notes are on the crystal's structure and ground state.", "In our tests on oxides of divalent Mn or Ni, the gap in r²SCAN with a U was mostly too narrow, by up to 1.8 eV.", "r²SCAN+U can choose the wrong magnetic order, or give one to a crystal that really has none."], "caution": "Some of these results are doubtful; see the notes after them.", "structure": {"cell": {"a": 7.456, "c": 4.746}, "sites": [["Ca", "8h", 0.2027, 0.3994, 0], ["Mn", "2a", 0, 0, 0], ["O", "2b", 0, 0, 0.5], ["O", "8h", 0.0959, 0.7076, 0]], "relaxed_in": "r²SCAN+U (U = 1.7 eV on Mn)", "starting_structure": "a calculated one from the Alexandria database"}, "values": {"conductivity_W_per_m_K": null}, "ground_state": {"method": "r²SCAN+U", "program": "dft", "energy_above_hull_meV_per_atom": 16, "magnetic_order": "antiferromagnetic"}, "notes_on_the_results": {"notes": ["The conductivity isn't settled, since at 600 K the calculated widths of its phonons are on average 17.9% of their frequencies, counting none as over 100%, and we trust this perturbation theory only up to 8%. Without four-phonon scattering, whose calculated rates are unsure once they are so high, the mean width would be 10.7%. The fitted force constants give no imaginary phonon.", "The solution itself came to 1.74 W/(m K), as a mean over directions. That and the figures below may be far off, and count as no values. In our tests, crystals that were too anharmonic mostly came out at 0.4 to 0.9 times their measured conductivities, but CuI at 4 times. The force constants were fitted to the forces in 32 randomly displaced supercells, with Born charges found by perturbation theory with PBEsol+U, on the crystal as relaxed in that, with a U of 3.9 eV on Mn.", "By direction, the solution came to 1.79 W/(m K) in the plane of a and b, and 1.64 along c.", "The forces are those of the antiferromagnetic state that was calculated, at 0 K. Its spins then have less symmetry than the crystal, so the fit averages the force constants over their domains, and misses the harmonic forces by 0.7%. Heat that the spins carry is left out, and so is their scattering of phonons. That scattering would lower the lattice's part, above all where the spins are disordered. In our test at 300 K, MnF₂, MnO and MnTe, and NiO and Fe₂O₃ with a U, came out at 0.7 to 1.4 times their measured conductivities, but Cr₂O₃ at 3.4 times.", "The heat capacity is 3.00 MJ/(m³ K). In displacements as large as classical thermal motion's, the cubic forces are 20% of the harmonic ones. The strongest bonds set that figure, which says little of a loosely held atom. Over all the modes, most of which carry little heat, the phonons' widths are on average 17.9% of their frequencies, and would be 10.7% without four-phonon scattering. Four-phonon collisions make 30% of the scattering of those that carry the heat.", "Half of the heat is carried by phonons below 183 cm⁻¹, and nine tenths below 418, in a spectrum that reaches 557. Half is carried by free paths of over 1.3 nm, in modes that hold 2.6% of the heat capacity. Half is carried by phonons that are faster than 3.4 km/s, and half by those that live longer than 0.51 ps. These medians follow whichever modes still carry the heat, so more scattering can raise them.", "By frequency, in steps of 50 cm⁻¹ from zero, the shares of the heat are 19, 18, 9, 8, 12, 8, 11, 3, 5 and 4%, with 2% above 500. By branch, counted from the lowest at each wavevector, the first 6 carry 9, 28, 2, 8, 1 and 3%, and the other 24 together 50%.", "These are the 8 modes with the largest shares of the heat on this mesh of 882 wavevectors, each with its number of equivalent wavevectors, its frequency, speed and lifetime, and their joint share: branch 1 at q = (0, 0, 1/9), ×2, 36 cm⁻¹, 4.5 km/s, 5.7 ps, 6.1%; branch 2 at q = (0, 0, 1/9), ×2, 36 cm⁻¹, 4.5 km/s, 5.7 ps, 6.1%; branch 2 at q = (1/7, 0, 0), ×4, 29 cm⁻¹, 4.5 km/s, 9.3 ps, 3.9%; branch 4 at q = (1/7, 1/7, 0), ×4, 70 cm⁻¹, 7.5 km/s, 2.7 ps, 2.8%; branch 2 at q = (2/7, 1/7, 0), ×4, 64 cm⁻¹, 4.2 km/s, 6.8 ps, 1.9%; branch 2 at q = (1/7, 0, 2/9), ×8, 75 cm⁻¹, 4.2 km/s, 2.8 ps, 1.5%; branch 2 at q = (1/7, 1/7, 0), ×4, 40 cm⁻¹, 4.4 km/s, 4.2 ps, 1.5%; branch 2 at q = (3/7, 1/7, 1/9), ×8, 95 cm⁻¹, 4.0 km/s, 2.9 ps, 1.3%. The modes nearest Γ also stand for the longer waves that the mesh misses, so their shares, and those of the lowest frequencies, depend on the mesh. The four-phonon rates are sampled at random, so the lifetime and share of a mode that is scattered mostly that way can be far off.", "It would be 68% higher without four-phonon scattering, the same with one isotope of each element, and 7% higher by relaxation times. The rise without four-phonon scattering is more than those collisions' share suggests, partly since it rests on modes with little other scattering, which are sampled coarsely. Tunnelling between modes gives 42% of it, or 0.74 W/(m K), which is left out of the shares of the heat above. Our own correction for the longest sound waves, which phono3py's mesh samples poorly, gives 6% of the conductivity. In grains of 100 nm, whose walls scatter every phonon, it is 1.69 W/(m K), or 97% as much. That includes 0.74 W/(m K) of tunnelling, which was calculated again with the walls' scattering added to the modes' widths. Of the heat in those grains, tunnelling aside, half is carried below 208 cm⁻¹ and nine tenths below 428, and the lowest three branches carry 30%. With tunnelling, the conductivity within such a grain is 1.73 W/(m K) along a, 1.73 along b and 1.62 along c. Tunnelling isn't calculated again for the mean values without four-phonon scattering and with one isotope of each element, but is held at 0.74 W/(m K).", "By the fitted force constants, the lowest optical mode at Γ is 54 cm⁻¹, moving the atoms mostly along c, with 59% of its kinetic energy on Mn and 39% on O (35% on O1); and the lowest mode of the waves that double the cell, at the zone-boundary point q = (0, 0, 1) ≡ (1, 0, 0), is 52 cm⁻¹, moving the atoms mostly along c, with 75% of its kinetic energy on Mn and 25% on O (25% on O1). A mode can be low because its atoms are heavy, so these shares needn't show which atom is held most loosely.", "At 600 K its phonons are strongly damped. Heat then also shifts their frequencies, which is left out, and can change the value by a third or more.", "A separate calculation of its harmonic spectrum, by frozen waves, found no imaginary mode at its own wavevectors."]}, "run_times": {"this_property": ["Drawing of randomly displaced supercells: 4 s on 4 vCPUs (AMD EPYC).", "r²SCAN+U single point, 36 runs (spin-polarised): from 35 s (120 atoms, 4 k-points) to 2.5 min (200 atoms, 4 k-points) on 16 vCPUs, summing to 43 min.", "PBEsol+U single point, 2 runs (40 atoms, spin-polarised): 29 s (3×3×3 k-mesh) and 52 s (72 k-points) on 4 vCPUs (Intel Xeon 6975P-C).", "PBEsol+U relaxation (40 atoms, 3×3×3 k-mesh, spin-polarised, 5 steps): 26 s on 4 vCPUs (Intel Xeon 6975P-C).", "PBEsol+U single point with band energies, 3 runs (40 atoms, 72 k-points, spin-polarised): from 75 s (bands at 16 k-points) to 2.5 min (bands at 28 k-points) on 4 vCPUs, summing to 5.5 min.", "PBEsol+U DFPT permittivity and Born charges with their ground state (40 atoms, 3×3×3 k-mesh, further k-points of its own for the field's response, spin-polarised): 50 s on 16 vCPUs (AMD EPYC).", "phono3py and FourPhonon, phonon Boltzmann transport with three-phonon scattering and randomly sampled four-phonon processes, after a fit of force constants to given forces (10 atoms, 882 three-phonon q-points): 3.5 min on 16 vCPUs (AMD EPYC).", "Together these used 13 vCPU-hours."]}}